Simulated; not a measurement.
{"formula": "LiCdF3", "space_group": "P6_322", "property": "Bader charges", "method": {"name": "r²SCAN, with Bader's analysis of the density", "program": "our DFT code", "known_error": "In our tests on over 100 crystals, our DFT code's and VASP's mean charges of an element differed by 0.01 e in the median, and by about 0.3 e at most, in perchlorates, where our DFT code's match a calculation with all the electrons."}, "notes": ["A Bader charge is not an oxidation state: in a salt it's usually smaller, and in an alloy it also counts how the atoms share the space.", "Our own script averages the atoms' charges, and gives any maximum of the density on a bond between two like atoms of a non-metal or metalloid to those atoms.", "The remaining notes are on the crystal's structure and ground state.", "The gap of a halide in r²SCAN is typically 25 to 35% too narrow, by our tests."], "structure": {"cell": {"a": 5.318, "c": 4.885}, "sites": [["Li", "2b", 0, 0, 0.25], ["Cd", "2c", "1/3", "2/3", 0.25], ["F", "6g", 0.2963, 0, 0]], "relaxed_in": "r²SCAN", "starting_structure": "a calculated one, made by putting other elements into a structure from the Materials Project or the Crystallography Open Database and relaxing it with the learned potential PET-OMat"}, "values": {"mean_charges_e": {"Li": 0.91, "Cd": 1.51, "F": -0.81}, "mean_basin_volumes_Å3": {"Li": 2.8, "Cd": 14.5, "F": 14.2}}, "ground_state": {"method": "r²SCAN", "program": "our DFT code", "energy_above_hull_meV_per_atom": 42, "magnetic_order": "none"}, "run_times": {"this_property": ["Our DFT code, r²SCAN single point with Bader charges (10 atoms, 392 k-points): 15 s on 4 vCPUs (Intel Xeon)."]}}